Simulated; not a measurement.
{"formula": "Hf3Zr13", "space_group": "Amm2", "property": "electric field gradients and quadrupole couplings", "method": {"name": "r²SCAN", "program": "dft", "known_error": "In our tests on 74 crystals, 83 quadrupole couplings of various elements lay typically 10% from the measured ones, and within 25% four times in five, though small ones can be far off."}, "notes": ["The gradients are for atoms at rest. Vzz is the tensor's principal value of largest size. A coupling is the size of eQVzz/h, for the isotope's tabulated quadrupole moment Q (Stone, IAEA, INDC(NDS)-0833, 2021). A site's number counts its element's sites in the structure's order.", "Spin–orbit coupling is left out, which can move the gradients at and beside Hf. In our tests it moved some heavy elements' by next to nothing, and Bi's in Bi₂Se₃ by over half."], "structure": {"cell": {"a": 6.473, "b": 10.264, "c": 11.216}, "sites": [["Hf", "2a", 0, 0, 0], ["Hf", "4c", 0.2487, 0, 0.2476], ["Zr", "2a", 0, 0, 0.4977], ["Zr", "2b", 0.5, 0, 0.4976], ["Zr", "2b", 0.5, 0, 0.9993], ["Zr", "4c", 0.2496, 0, 0.7497], ["Zr", "4d", 0, 0.2489, 0.3325], ["Zr", "4e", 0.5, 0.2476, 0.3309], ["Zr", "8f", 0.2491, 0.2486, 0.0821]], "relaxed_in": "r²SCAN", "starting_structure": "a calculated one from the Alexandria database"}, "values": {"sites": {"Hf1": {"Vzz_1e21_V_per_m2": 9.74, "asymmetry": 0.01, "Vzz_axis": "along b", "isotope": "177Hf", "quadrupole_coupling_size_MHz": 794, "highest_NQR_line_MHz": 170}, "Hf2": {"Vzz_1e21_V_per_m2": 10.6, "asymmetry": 0.07, "Vzz_axis": "along b", "isotope": "177Hf", "quadrupole_coupling_size_MHz": 862, "highest_NQR_line_MHz": 185}, "Zr1": {"Vzz_1e21_V_per_m2": 4.91, "asymmetry": 0.19, "isotope": "91Zr", "quadrupole_coupling_size_MHz": 20.9, "highest_NQR_line_MHz": 6.23}, "Zr2": {"Vzz_1e21_V_per_m2": 5.14, "asymmetry": 0.07, "isotope": "91Zr", "quadrupole_coupling_size_MHz": 21.9, "highest_NQR_line_MHz": 6.55}, "Zr3": {"Vzz_1e21_V_per_m2": 5.23, "asymmetry": 0.15, "isotope": "91Zr", "quadrupole_coupling_size_MHz": 22.3, "highest_NQR_line_MHz": 6.65}, "Zr4": {"Vzz_1e21_V_per_m2": 4.49, "asymmetry": 0.13, "isotope": "91Zr", "quadrupole_coupling_size_MHz": 19.1, "highest_NQR_line_MHz": 5.71}, "Zr5": {"Vzz_1e21_V_per_m2": 4.05, "asymmetry": 0.08, "isotope": "91Zr", "quadrupole_coupling_size_MHz": 17.2, "highest_NQR_line_MHz": 5.16}, "Zr6": {"Vzz_1e21_V_per_m2": 4.37, "asymmetry": 0.06, "isotope": "91Zr", "quadrupole_coupling_size_MHz": 18.6, "highest_NQR_line_MHz": 5.58}, "Zr7": {"Vzz_1e21_V_per_m2": 4.28, "asymmetry": 0.03, "isotope": "91Zr", "quadrupole_coupling_size_MHz": 18.2, "highest_NQR_line_MHz": 5.47}}}, "ground_state": {"method": "r²SCAN", "program": "dft", "energy_above_hull_meV_per_atom": 29, "magnetic_order": "none"}, "notes_on_the_results": {"notes": ["At Zr1, Zr2, Zr3, Zr4, Zr5, Zr6 and Zr7, a coarser mesh of k-points may change the gradient by up to a quarter, or by 0.04 × 10²¹ V/m² where it is small."]}, "run_times": {"this_property": ["r²SCAN single point with electric field gradients, 2 runs (16 atoms): 23 s (250 k-points) and 39 s (490 k-points) on 16 vCPUs (AMD EPYC)."]}}